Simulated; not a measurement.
{"material": "amorphous SiO₂/largely crystalline HfO₂ with an oxide layer of 75% Al and 25% Sn", "family": "dipole layers between amorphous silica and largely crystalline hafnia", "design": {"dopant": "Sn", "codopant": "Al", "share": 75}, "added_cations_1e14_per_cm2": {"Al": 5.44, "Sn": 1.81}, "method": "Learned potentials made this structure. NEP89 quenched the two films, and PET-MAD relaxed them, and then, with every mass set to 25 u, melted the middle of the stack at 5000 K, held it at 3200 K for 4.5 ps, cooled it to 1400 K in 9 ps and then to 100 K, and relaxed it. r²SCAN at 500 eV (PAW, Γ point, dipole correction) then relaxed it for up to 12 steps, towards 0.12 eV/Å. Atoms tagged 0 stayed where the potentials put them, and those tagged 2 moved as one body. The undoped stacks' and crystalline oxides' values were calculated beforehand in the DFT code, with the same PAW files. A threshold shift is the vacuum step of a blank, which is the same stack with a layer of HfO₂, less this stack's.", "check_against_measurements": "This method missed its check: for six elements, differences between mean shifts were 0.32 V off, where 0.25 was allowed and predicting no change gives 0.44. That supports a large change's direction, and not its size. The other quantities are unchecked. Measured with Al alone, in other stacks: +40 mV for each 10¹⁴/cm² (Suarez-Segovia et al., IEEE Electron Device Letters), and +0.12 V for 0.56 nm of its oxide (Zheng et al., IEEE Transactions on Electron Devices, 2022). No measured shift was compared for Sn.", "limits": "There is no silicon channel, gate metal or fixed charge, and the layer was put at the interface by hand. The potentials have no explicit long-range electrostatics. PET-MAD's energies favour large dipoles more than r²SCAN's do, so it probably exaggerates differences between layers. The slab's free faces can set its gap. The melt's height is fixed by an assumed volume for each oxide, which the added thickness mostly repeats.", "note": "This is one small glass. Its step scatters from glass to glass by 0.6 to 1.2 V, depending on the layer, so only the mean of many is a prediction. A state's shares are as the DFT code divides it among the atoms, and another division would give other shares.", "zero_of_the_shifts": "The blank only adds HfO₂ to HfO₂, which should shift nothing, yet its vacuum step lies 0.26 ± 0.05 V from that of the stack with no layer, for an unknown cause. So the zero of these shifts is unsure by about that much, and those from the blank were mostly more negative than the measured ones. This layer's mean shift is negative from the blank and positive from the stack with no layer, so the calculation doesn't show which way it moves a threshold.", "threshold_shift_of_all_cells_V": {"mean": -0.05, "standard_error": 0.076, "cells": 117, "mean_from_the_stack_with_no_layer": 0.253}, "r2SCAN": {"vacuum_step_hafnia_less_silica_eV": -2.559, "slab_gap_eV": 3.654, "highest_filled_state_shares": {"O": 0.96, "Si": 0.02, "Hf": 0.0, "Al": 0.02, "Sn": 0.0}, "lowest_empty_state_shares": {"O": 0.43, "Si": 0.01, "Hf": 0.47, "Al": 0.01, "Sn": 0.07}, "threshold_shift_V": 1.19, "largest_force_left_eV_per_angstrom": 0.1, "dopants": {"Al": {"effective_coordination_number": 3.71, "oxygen_bond_angstrom": 1.743, "share_of_its_oxygens_on_Si": 0.42, "share_of_its_oxygens_on_Hf": 0.42}, "Sn": {"effective_coordination_number": 4.25, "oxygen_bond_angstrom": 1.96, "share_of_its_oxygens_on_Si": 0.67, "share_of_its_oxygens_on_Hf": 0.22}}, "Si_O_Si_bridges": 41, "oxygens_on_one_Si": 14, "O_O_bonds": 0}, "structure_from_the_learned_potentials": {"cell_angstrom": [10.5, 10.5, 29.0], "elements": "O O Si O O O O Si Si O O Si O O O Si O O Si Si Si O O Si O O O Si O O Si Si O O O O O Si Si O O O Si Si O O Si O O Si O O O O O O O O O Si O Si Si O O O O Si Si O O Si Hf O O O Hf Hf O O O Hf O Hf O Hf Hf O O Hf Hf O O O O Hf O O O O Hf Hf O Hf Hf O O O O O O O O O Hf Hf Hf Hf O O O O O Hf O O Hf O O O O Hf O O O Hf Hf O O O Hf O O O Al O O O Sn Sn O Al O O O O O O O Al Al O O Al Al", "tags": "100010111010110001101101111100110011101101010001000101011110010100001000112212121111212222222122211212122112112211121222122111111112122211221221111111111111111111111", "positions_angstrom": [[1.279, 7.382, 11.524], [0.514, 7.755, 8.155], [7.578, 5.099, 6.193], [5.448, 2.96, 7.547], [8.082, 9.882, 10.352], [6.96, 9.418, 5.976], [1.432, 6.091, 15.415], [10.272, 6.737, 11.607], [3.138, 0.26, 9.694], [1.35, 4.02, 5.609], [4.516, 9.563, 12.91], [0.034, 3.964, 6.593], [1.915, 0.678, 10.661], [5.11, 8.287, 15.45], [3.249, 5.728, 5.839], [6.077, 6.374, 8.447], [7.47, 6.648, 5.619], [10.125, 6.031, 10.117], [0.982, 1.403, 11.739], [3.808, 7.034, 6.603], [4.868, 4.984, 10.854], [0.147, 2.654, 11.104], [5.039, 7.69, 5.774], [7.855, 8.928, 11.632], [3.211, 7.351, 13.848], [2.006, 1.894, 12.879], [5.681, 4.709, 12.206], [2.851, 6.028, 14.575], [6.71, 7.757, 7.88], [0.316, 5.029, 7.785], [7.906, 0.648, 9.387], [4.784, 9.04, 11.446], [4.504, 6.445, 7.977], [2.979, 3.756, 7.68], [7.6, 2.038, 10.156], [4.5, 10.257, 10.414], [8.397, 4.816, 11.757], [4.164, 3.02, 8.504], [0.052, 5.539, 14.628], [9.541, 0.368, 14.904], [4.05, 3.232, 5.356], [2.105, 6.282, 9.318], [5.555, 2.891, 5.941], [9.098, 0.503, 13.363], [9.461, 0.794, 8.787], [3.743, 1.508, 8.913], [9.966, 0.881, 7.258], [10.396, 0.36, 12.375], [0.534, 10.145, 6.945], [2.902, 4.169, 6.089], [2.411, 9.718, 8.684], [5.933, 6.005, 10.026], [6.595, 4.036, 5.429], [6.32, 8.416, 11.423], [0.008, 2.388, 6.981], [8.995, 7.752, 11.638], [3.822, 2.758, 15.453], [3.435, 5.554, 11.31], [3.737, 7.971, 10.813], [0.559, 6.25, 8.796], [9.084, 4.483, 6.028], [5.275, 6.92, 16.183], [1.488, 8.949, 7.599], [4.584, 3.75, 9.871], [8.576, 0.774, 6.448], [6.12, 1.372, 5.766], [6.996, 5.216, 7.728], [7.029, 0.372, 6.702], [2.618, 6.831, 10.765], [2.605, 8.134, 6.713], [6.599, 0.377, 8.326], [6.583, 7.89, 6.256], [10.026, 2.752, 16.536], [2.903, 9.013, 19.998], [6.464, 5.554, 23.636], [1.546, 0.306, 21.83], [4.154, 3.705, 19.541], [2.656, 9.053, 22.112], [8.06, 9.809, 12.978], [9.322, 3.804, 21.631], [8.116, 3.924, 18.148], [1.574, 5.609, 18.322], [8.467, 10.462, 17.821], [9.569, 3.84, 19.501], [4.022, 2.056, 23.6], [1.627, 8.87, 18.364], [0.07, 0.302, 23.217], [4.076, 0.306, 21.636], [9.271, 2.055, 23.591], [2.659, 2.055, 22.12], [7.906, 5.553, 22.108], [9.269, 5.558, 23.587], [6.466, 9.049, 23.636], [2.959, 2.063, 19.996], [1.213, 2.054, 23.644], [5.321, 0.3, 23.221], [4.073, 3.803, 21.636], [10.295, 1.981, 18.599], [8.168, 2.147, 16.434], [6.792, 3.801, 21.829], [4.246, 7.291, 19.542], [5.32, 7.3, 23.214], [0.157, 9.172, 19.705], [5.32, 3.802, 23.222], [7.908, 2.052, 22.113], [8.195, 5.526, 20.011], [2.864, 5.555, 19.996], [1.543, 3.804, 21.83], [5.413, 2.122, 19.529], [5.386, 9.034, 19.586], [9.32, 7.302, 21.624], [6.792, 0.302, 21.826], [0.214, 5.514, 19.859], [5.466, 7.28, 17.792], [6.96, 2.072, 18.033], [0.068, 3.803, 23.219], [6.915, 9.051, 18.196], [2.656, 5.555, 22.114], [1.212, 5.556, 23.638], [9.324, 0.307, 21.629], [8.061, 8.623, 16.07], [4.07, 7.301, 21.63], [6.465, 2.05, 23.64], [4.24, 0.378, 19.401], [8.122, 1.959, 19.898], [0.161, 4.288, 17.666], [9.493, 0.343, 19.525], [5.856, 0.326, 17.867], [2.833, 0.056, 17.902], [0.358, 7.256, 18.035], [2.745, 9.914, 15.15], [0.068, 7.303, 23.211], [8.099, 9.131, 19.94], [1.539, 7.304, 21.819], [4.023, 9.051, 23.586], [7.906, 9.052, 22.106], [6.914, 5.524, 18.293], [1.254, 1.849, 15.95], [6.79, 7.303, 21.819], [1.214, 9.05, 23.636], [9.511, 7.278, 19.557], [9.272, 9.054, 23.581], [4.021, 5.556, 23.591], [9.333, 6.08, 15.475], [4.232, 3.992, 16.524], [8.005, 7.239, 18.242], [8.446, 1.971, 13.123], [3.062, 4.198, 17.835], [2.154, 2.948, 14.445], [8.742, 2.96, 11.451], [0.186, 3.88, 14.82], [7.085, 5.652, 12.47], [7.292, 6.839, 13.637], [6.677, 6.075, 16.135], [10.432, 5.939, 13.054], [2.871, 7.268, 18.032], [5.408, 5.493, 19.624], [4.111, 5.745, 15.801], [0.483, 9.868, 16.937], [9.283, 9.863, 16.276], [7.926, 7.057, 15.215], [2.764, 4.684, 13.739], [5.646, 3.767, 17.558], [1.959, 0.292, 16.325], [3.854, 8.919, 14.338]]}, "structure_after_r2SCAN": {"cell_angstrom": [10.5, 10.5, 29.0], "elements": "O O Si O O O O Si Si O O Si O O O Si O O Si Si Si O O Si O O O Si O O Si Si O O O O O Si Si O O O Si Si O O Si O O Si O O O O O O O O O Si O Si Si O O O O Si Si O O Si Hf O O O Hf Hf O O O Hf O Hf O Hf Hf O O Hf Hf O O O O Hf O O O O Hf Hf O Hf Hf O O O O O O O O O Hf Hf Hf Hf O O O O O Hf O O Hf O O O O Hf O O O Hf Hf O O O Hf O O O Al O O O Sn Sn O Al O O O O O O O Al Al O O Al Al", "tags": "100010111010110001101101111100110011101101010001000101011110010100001000112212121111212222222122211212122112112211121222122111111112122211221221111111111111111111111", "positions_angstrom": [[1.247, 7.323, 11.551], [0.514, 7.755, 8.155], [7.578, 5.099, 6.193], [5.448, 2.96, 7.547], [8.081, 9.91, 10.383], [6.96, 9.418, 5.976], [1.17, 5.976, 15.522], [10.224, 6.716, 11.613], [3.122, 0.265, 9.697], [1.35, 4.02, 5.609], [4.406, 9.459, 12.93], [0.034, 3.964, 6.593], [1.89, 0.638, 10.682], [4.858, 8.264, 15.485], [3.249, 5.728, 5.839], [6.077, 6.374, 8.447], [7.47, 6.648, 5.619], [10.104, 6.027, 10.112], [0.938, 1.334, 11.762], [3.808, 7.034, 6.603], [4.862, 4.972, 10.852], [0.11, 2.589, 11.132], [5.039, 7.69, 5.774], [7.811, 8.917, 11.623], [2.883, 7.348, 13.951], [1.955, 1.838, 12.904], [5.691, 4.61, 12.17], [2.568, 5.992, 14.632], [6.71, 7.757, 7.88], [0.316, 5.029, 7.785], [7.904, 0.645, 9.376], [4.729, 9.022, 11.449], [4.504, 6.445, 7.977], [2.979, 3.756, 7.68], [7.581, 2.053, 10.115], [4.468, 10.262, 10.446], [8.423, 4.774, 11.795], [4.164, 3.02, 8.504], [-0.176, 5.449, 14.64], [9.322, 0.402, 14.966], [4.05, 3.232, 5.356], [2.093, 6.245, 9.345], [5.555, 2.891, 5.941], [9.006, 0.479, 13.376], [9.461, 0.794, 8.787], [3.743, 1.508, 8.913], [9.966, 0.881, 7.258], [10.354, 0.318, 12.459], [0.534, 10.145, 6.945], [2.902, 4.169, 6.089], [2.411, 9.718, 8.684], [5.928, 6.0, 10.034], [6.595, 4.036, 5.429], [6.273, 8.439, 11.404], [0.008, 2.388, 6.981], [8.939, 7.726, 11.628], [3.603, 2.714, 15.474], [3.452, 5.562, 11.37], [3.688, 7.966, 10.788], [0.559, 6.25, 8.796], [9.084, 4.483, 6.028], [5.006, 6.879, 16.182], [1.488, 8.949, 7.599], [4.55, 3.756, 9.869], [8.576, 0.774, 6.448], [6.12, 1.372, 5.766], [6.996, 5.216, 7.728], [7.029, 0.372, 6.702], [2.596, 6.801, 10.788], [2.605, 8.134, 6.713], [6.599, 0.377, 8.326], [6.583, 7.89, 6.256], [9.738, 2.632, 16.484], [2.533, 8.939, 20.011], [6.072, 5.486, 23.636], [1.152, 0.238, 21.83], [3.77, 3.643, 19.543], [2.264, 8.985, 22.112], [8.012, 9.751, 13.003], [8.929, 3.736, 21.632], [7.745, 3.875, 18.183], [1.201, 5.537, 18.281], [8.163, 10.342, 17.794], [9.209, 3.754, 19.484], [3.629, 1.988, 23.6], [1.275, 8.803, 18.377], [-0.323, 0.234, 23.217], [3.682, 0.238, 21.636], [8.878, 1.987, 23.592], [2.266, 1.987, 22.121], [7.513, 5.485, 22.108], [8.876, 5.49, 23.588], [6.073, 8.981, 23.637], [2.583, 2.003, 19.992], [0.82, 1.986, 23.644], [4.928, 0.232, 23.221], [3.68, 3.735, 21.637], [9.93, 1.886, 18.592], [7.844, 2.098, 16.457], [6.399, 3.733, 21.829], [3.875, 7.221, 19.54], [4.927, 7.232, 23.214], [-0.211, 9.115, 19.702], [4.927, 3.734, 23.222], [7.515, 1.984, 22.114], [7.82, 5.474, 20.024], [2.467, 5.483, 19.988], [1.15, 3.736, 21.831], [5.04, 2.075, 19.526], [5.021, 8.961, 19.57], [8.927, 7.234, 21.625], [6.4, 0.234, 21.827], [-0.166, 5.434, 19.828], [5.126, 7.189, 17.802], [6.612, 2.044, 18.011], [-0.325, 3.735, 23.22], [6.568, 8.993, 18.185], [2.263, 5.487, 22.114], [0.819, 5.488, 23.638], [8.931, 0.239, 21.629], [7.838, 8.522, 16.026], [3.678, 7.233, 21.63], [6.072, 1.982, 23.64], [3.906, 0.314, 19.4], [7.75, 1.886, 19.892], [-0.184, 4.171, 17.649], [9.11, 0.267, 19.526], [5.537, 0.273, 17.896], [2.528, -0.034, 17.906], [0.002, 7.197, 18.045], [2.545, 9.949, 15.104], [-0.326, 7.235, 23.212], [7.711, 9.087, 19.945], [1.146, 7.236, 21.82], [3.63, 8.983, 23.587], [7.513, 8.984, 22.106], [6.551, 5.472, 18.33], [1.031, 1.798, 15.984], [6.397, 7.235, 21.819], [0.821, 8.982, 23.637], [9.156, 7.208, 19.559], [8.879, 8.986, 23.582], [3.628, 5.488, 23.592], [9.064, 5.924, 15.467], [3.935, 3.975, 16.531], [7.658, 7.186, 18.254], [8.36, 1.936, 13.095], [2.73, 4.155, 17.81], [1.945, 2.889, 14.467], [8.711, 2.92, 11.438], [-0.048, 3.785, 14.784], [7.063, 5.583, 12.438], [7.135, 6.778, 13.606], [6.402, 6.034, 16.131], [10.337, 5.969, 13.103], [2.518, 7.206, 18.029], [5.03, 5.435, 19.653], [3.84, 5.712, 15.822], [0.22, 9.776, 16.888], [9.01, 9.784, 16.257], [7.696, 6.958, 15.207], [2.493, 4.66, 13.773], [5.318, 3.742, 17.582], [1.698, 0.213, 16.31], [3.631, 8.898, 14.332]]}, "run_times": ["melt and quench of 2 cells with the learned potential PET-MAD, 64 runs (165 atoms): 2,051 to 6,573 s each on 4 vCPUs (AMD EPYC, Intel Xeon).", "r²SCAN relaxation, 127 runs (165 atoms): 98 to 1,062 s each on 16 vCPUs (AMD EPYC, Intel Xeon).", "HSE06 single point, 3 runs (165 atoms): 389 to 684 s each on 16 vCPUs (AMD EPYC)."]}